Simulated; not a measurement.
{"formula": "K6VP4", "space_group": "P6_3mc", "property": "magnetic ground state among collinear orders", "method": {"name": "r²SCAN+rVV10", "program": "dft", "known_error": "On metals of V to Ni other than oxides and halides in our tests, it told rightly whether a magnet has a net moment or is an antiferromagnet in 82 of 96, made strong magnets' net moments 14% too large on average, and gave moments to 13 of 22 that have no magnetic order. Its competing phases and elements may have used any of our builds. Put on one zero, their energies agreed within 0.13 meV per atom in nine of ten, but about one magnetic run in fifty ended in another state."}, "notes": ["The moments are spins alone, and a site's is that within a sphere whose radius is about 0.4 of its atom's shortest bond.", "A label such as P1 counts that element's sites, in the structure's order.", "r²SCAN+rVV10 can give a metal moments that are too large, or that the real one lacks, and can choose the wrong order."], "caution": "Some of these results are doubtful; see the notes after them.", "values": {"magnetic_order": "ferromagnetic", "kind_of_order_is_decided_in_this_method": true, "net_moment_μB_per_formula_unit": 1.0, "magnetisation_T": 0.034, "site_moments_μB": {"V": -0.23, "P1": 0.14, "P2": 0.12}, "spin_polarisation_at_fermi_level_percent": -100, "whole_band_gap_of_the_insulating_spin_eV": 1.22, "list_of_orders": [{"order": "parallel spins", "energy_meV_per_magnetic_atom": 0}, {"order": "spins opposed in 1/3 of the V–V pairs at 6.97 Å", "energy_meV_per_magnetic_atom": 8.7}, {"order": "spins opposed in half of the V–V pairs at 6.97 Å", "energy_meV_per_magnetic_atom": 13.9}, {"order": "spins opposed in 2/3 of the V–V pairs at 6.97 Å", "energy_meV_per_magnetic_atom": 15.3}, {"order": "spins opposed in all of the V–V pairs at 6.97 Å", "energy_meV_per_magnetic_atom": 18.9}]}, "structure": {"cell": {"a": 9.959, "c": 7.888}, "sites": [["K", "6c", 0.1445, 0.8555, 0], ["K", "6c", 0.4688, 0.5312, 0.3132], ["V", "2b", "1/3", "2/3", 0.7027], ["P", "2b", "1/3", "2/3", 0.9887], ["P", "6c", 0.2068, 0.7932, 0.6149]], "relaxed_in": "r²SCAN+rVV10", "starting_structure": "a calculated one from the Alexandria database"}, "ground_state": {"method": "r²SCAN+rVV10", "program": "dft", "energy_above_hull_meV_per_atom": 22}, "notes_on_the_results": {"notes": ["By their coarse meshes of k-points, the list's energies can be several meV off.", "The polarisation is averaged over about 0.1 eV, and is negative since it favours the minority spin.", "This is the lowest state found from six collinear starts. The list's distances and energies, per V, are from rougher runs with fewer k-points, on the structure relaxed from parallel spins. With the full k-points, and relaxed only where that promised a gain, the best other state lies 8.8 meV per V higher. Most of the moment lies outside the spheres of the atoms that count as magnetic, so these energies aren't couplings between those atoms' spins. The list leaves out the state without moments, which lies at +71.", "The ground state's Fermi level lies about 0.1 eV below a gap of about 0.9 eV, with 2 holes between them for every 22 atoms. It is a half-metal, with its gap in the majority spin."]}}